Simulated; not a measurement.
{"formula": "V2Ru5Rh", "space_group": "I4/mmm", "property": "plasma frequency and Fermi velocity", "method": {"name": "r²SCAN", "program": "The DFT code and BoltzTraP2 26.3.1", "known_error": "In our tests on 28 metals, its plasma frequencies missed the measured ones by 13% in the median and were mostly too high, most of all in the magnets Fe and FeSn, at 1.7 and 2.6 times the measured."}, "notes": ["BoltzTraP2 interpolated the bands from 1183 irreducible k-points. The sums over the Fermi surface are at 300 K, without spin–orbit coupling. The plasma frequency is Drude's, unscreened. All electrons are taken to have one mean free path λ, which isn't calculated. Correlations that make electrons heavier are left out."], "values": {"plasma_frequency_eV": 6.89, "rms_fermi_velocity_1e5_m_per_s": 4.83, "resistivity_times_mean_free_path_1e-16_ohm_m2": 5.79, "lowest_plasma_frequency_eV": 6.88, "highest_plasma_frequency_eV": 6.92, "resistivity_times_mean_free_path_along_best_axis_1e-16_ohm_m2": 5.76, "resistivity_times_mean_free_path_along_worst_axis_1e-16_ohm_m2": 5.8}, "structure": {"cell": {"a": 5.333, "c": 7.561}, "sites": [["V", "4c", 0, 0.5, 0], ["Ru", "2a", 0, 0, 0], ["Ru", "8f", 0.25, 0.25, 0.25], ["Rh", "2b", 0, 0, 0.5]], "relaxed_in": "r²SCAN", "starting_structure": "a calculated one from the Alexandria database"}, "ground_state": {"method": "r²SCAN", "program": "dft", "energy_above_hull_meV_per_atom": 85, "magnetic_order": "none"}, "notes_on_the_results": {"notes": ["The plasma frequency is 6.88 eV in the ab plane and 6.92 along c, with a root mean square of 6.89. On their own k-mesh, these sums have 1.05 states per eV and atom at the Fermi level.", "The resistivity times λ is 5.80 × 10⁻¹⁶ Ω m² in the ab plane and 5.76 along c, with a harmonic mean of 5.79."]}, "run_times": {"this_property": ["r²SCAN single point with band energies, 2 runs (8 atoms, 432 k-points): 8 s (bands at 75 k-points) and 11 s (bands at 180 k-points) on 4 vCPUs (AMD EPYC).", "r²SCAN single point with band energies, 5 runs (8 atoms, 432 k-points): from 15 s to 21 s (both of those: bands at 320 k-points) on 16 vCPUs (Intel Xeon), summing to 97 s.", "BoltzTraP2, band interpolation and Boltzmann transport, 4 runs (8 atoms): from 14 s (11 bands, 75 irreducible k-points) to 27 s (12 bands, 1,183 irreducible k-points) on 4 vCPUs (AMD EPYC), summing to 72 s.", "Together these used 32 vCPU-minutes."]}}